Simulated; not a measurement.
{"formula": "Hf2V3Al", "space_group": "R-3m", "property": "electric field gradients and quadrupole couplings", "method": {"name": "r²SCAN", "program": "dft", "known_error": "In our tests on 74 crystals, none a known magnet or with a U, 83 quadrupole couplings lay typically 10% from the measured ones, but small ones can be far off, and in four salts with nearly degenerate d orbitals Fe's Mössbauer splittings were mostly 1.6 to 3 times too large."}, "notes": ["The gradients are for atoms at rest. Vzz is the tensor's principal value of largest size. A coupling is the size of eQVzz/h, for the isotope's tabulated quadrupole moment Q (Stone, IAEA, INDC(NDS)-0833, 2021).", "Spin–orbit coupling is left out, which can move the gradients at and beside Hf. In our tests it moved some heavy elements' by next to nothing, and Bi's in Bi₂Se₃ by over half.", "The remaining notes are on the crystal's structure and ground state.", "r²SCAN can give a metal moments that are too large, or that the real one lacks, and can choose the wrong order."], "caution": "Some of these results are doubtful; see the notes after them.", "values": {"sites": {"Hf": {"Vzz_1e21_V_per_m2": -12.2, "asymmetry": 0.49, "isotope": "177Hf", "quadrupole_coupling_size_MHz": 992, "highest_NQR_line_MHz": 207}, "V": {"Vzz_1e21_V_per_m2": 0.87, "asymmetry": 0.11, "isotope": "51V", "quadrupole_coupling_size_MHz": 1.1, "highest_NQR_line_MHz": 0.235}, "Al": {"Vzz_1e21_V_per_m2": -1.97, "asymmetry": 0.21, "Vzz_axis": "along c", "isotope": "27Al", "quadrupole_coupling_size_MHz": 6.99, "highest_NQR_line_MHz": 2.08}}}, "structure": {"cell": {"a": 5.156, "c": 13.288}, "sites": [["Hf", "6c", 0, 0, 0.378], ["V", "9d", 0.5, 0, 0.5], ["Al", "3a", 0, 0, 0]], "relaxed_in": "r²SCAN", "starting_structure": "a calculated one from the Alexandria database"}, "ground_state": {"method": "r²SCAN", "program": "dft", "energy_above_hull_meV_per_atom": 48, "magnetic_order": "antiferromagnetic"}, "notes_on_the_results": {"notes": ["By Löwdin's projections, Al's p orbital along the axis of Vzz holds 0.95 electrons, and the two across it 0.92 each on average. These counts move charge from anions to cations, so they compare only between sites with like neighbours, and to about 0.03 electron. In our tests an imbalance of under 0.2 electron followed the gradient poorly.", "At Hf and V, a coarser mesh of k-points may change the gradient by up to a quarter, or by 0.04 × 10²¹ V/m² where it is small.", "The gradients are those of the magnetic state, whose order, uneven filling of the orbitals or slight distortion can give a site a gradient or an asymmetry that the structure's symmetry forbids. Where it makes a site's atoms differ, the largest is given. Vzz runs from −0.77 to +0.87 at V. An NQR line leaves out the hyperfine field of that order, which would split it.", "The remaining notes are on the crystal's structure and ground state.", "In its magnetic order, a distortion strains the crystal by up to 1.5% and shifts atoms by up to 0.09 Å, which is averaged out in the structure that is given."]}, "run_times": {"this_property": ["r²SCAN single point with electric field gradients, 2 runs (12 atoms, spin-polarised): 75 s (480 k-points) and 2.2 min (1,029 k-points) on 16 vCPUs (AMD EPYC).", "r²SCAN single point (12 atoms, 512 k-points, spin-polarised): 87 s on 16 vCPUs (AMD EPYC).", "Together these used 78 vCPU-minutes."]}}